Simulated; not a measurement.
{"material": "amorphous Si₂₁Se₇₉", "nominal_atomic_percent": {"Se": 79.0, "Si": 21.0}, "how_its_cells_were_made": "A learned potential (a NEP) cooled 6 melts of about 100 atoms (starting temperature 1200 K) at 0.7 K/ps, under 0.3 GPa, and another, PET-MAD, annealed them. VASP, in r²SCAN+rVV10 without spin, then relaxed each glass's atoms and volume at 0 K. The melts were cooled under a load, which was chosen to bring six trial glasses near their measured densities. So fast a quench leaves more disorder than a real glass has, and the composition may really crystallise or unmix.", "cell": "Number 3 of 6. One cell's values scatter about the glass's.", "atoms_in_the_cell": {"Se": 79, "Si": 21}, "structure": {"method": "A learned potential's quench, last relaxed in r²SCAN+rVV10 by our DFT code.", "cubic_cell_side_angstrom": 14.619, "positions_angstrom": {"Se": [[3.21, 10.85, 11.06], [5.89, 12.18, 14.23], [2.17, 4.07, 5.53], [10.35, 3.82, 13.91], [0.78, 0.49, 5.27], [8.59, 8.93, 8.07], [13.94, 6.5, 5.71], [7.6, 6.47, 13.18], [9.15, 0.61, 1.15], [3.83, 2.05, 11.07], [8.66, 10.99, 11.95], [2.16, 4.81, 12.39], [11.34, 5.07, 1.09], [6.94, 3.64, 0.91], [10.97, 9.02, 5.21], [4.83, 10.5, 2.78], [4.59, 6.51, 6.94], [5.29, 9.68, 11.28], [9.04, 2.54, 11.18], [13.11, 10.03, 5.04], [5.88, 13.3, 10.78], [0.92, 9.83, 2.53], [2.26, 11.49, 5.35], [13.78, 3.07, 3.6], [3.17, 13.69, 8.32], [8.13, 8.01, 10.26], [6.19, 3.2, 4.85], [9.12, 13.24, 12.54], [0.74, 8.34, 11.89], [8.24, 7.27, 0.74], [3.37, 8.89, 14.45], [5.25, 7.03, 3.78], [9.19, 13.24, 4.41], [1.48, 9.13, 7.59], [0.29, 1.56, 11.2], [13.25, 11.66, 6.71], [10.24, 5.78, 6.51], [6.62, 6.23, 9.91], [10.28, 1.08, 9.85], [5.75, 0.21, 2.12], [13.35, 5.03, 11.8], [0.04, 13.53, 13.99], [10.05, 9.57, 3.12], [11.69, 8.64, 1.69], [7.74, 11.51, 0.92], [2.89, 2.6, 2.54], [2.96, 7.22, 3.24], [4.27, 3.33, 7.98], [12.87, 8.5, 8.78], [11.75, 0.46, 12.92], [8.77, 0.76, 8.02], [2.32, 13.41, 2.31], [5.66, 2.97, 9.85], [8.37, 7.26, 6.48], [9.56, 4.8, 10.48], [9.14, 3.81, 7.12], [12.56, 12.27, 10.34], [11.29, 12.37, 0.96], [13.55, 3.05, 7.42], [0.16, 6.73, 0.36], [6.7, 1.02, 13.06], [12.18, 11.19, 12.38], [0.19, 11.76, 9.87], [11.03, 7.42, 12.9], [7.88, 13.24, 7.94], [14.41, 2.7, 14.5], [3.12, 0.48, 13.99], [5.22, 13.31, 5.02], [5.33, 8.41, 5.64], [9.23, 12.0, 6.42], [11.42, 13.81, 4.15], [5.04, 1.82, 6.36], [0.98, 5.64, 8.69], [4.53, 7.07, 9.17], [0.12, 10.45, 0.4], [5.18, 10.84, 7.88], [11.54, 0.83, 5.89], [4.79, 3.87, 14.49], [8.45, 2.74, 5.13]], "Si": [[3.95, 12.32, 6.65], [0.32, 4.71, 6.72], [9.67, 5.6, 12.62], [7.06, 1.38, 0.65], [14.59, 7.43, 7.7], [1.12, 8.61, 14.12], [12.43, 13.05, 13.7], [14.23, 10.26, 8.24], [3.09, 9.17, 2.07], [9.22, 13.1, 0.22], [4.66, 1.98, 13.18], [0.39, 6.26, 12.75], [0.3, 3.49, 12.41], [3.67, 12.23, 3.73], [13.96, 0.92, 13.19], [13.53, 1.81, 5.5], [4.34, 12.15, 9.56], [3.55, 0.58, 1.61], [1.3, 2.42, 4.17], [10.52, 7.1, 0.49], [6.44, 11.5, 12.1]]}}, "density": {"method": "The volume that VASP's r²SCAN+rVV10 gave after the learned potential's quench.", "known_error": "It was about 4% under the measured density in 32 chalcogenide glasses and films.", "g_per_cm3": 3.63}, "thermal_conductivity": {"method": "Calculated by the harmonic theory of Allen and Feldman, in r²SCAN+rVV10 without spin, by our plane-wave PAW DFT code. That relaxed the cell's atoms again at its volume, to 0.003 eV/Å, and found its force constants by perturbation theory, at 300 eV and Γ. They were interpolated to 4×4×4 wavevectors, with the long-ranged forces of the Born charges. A mode's diffusivity sums its couplings to the others by the heat flux, and we gave that sum's delta function a Gaussian's standard deviation of 0.42 meV, which is four spacings of the lower half of the modes. The modes have Bose–Einstein statistics, and the structure is frozen at every temperature. Anharmonicity, the long free paths of sound waves, any electrons' heat and a film's interfaces are left out.", "known_error": "It usually reads low, and it failed its check on changes. For about 35 chalcogenide glasses and films at room temperature, it gave a median of about 0.75 of the measured value, and 0.6 to 1.15 for eight in ten. Most bulk selenides read about 0.7, as did Ge₂Sb₂Te₅, the best-measured film, while one laboratory's films and two Te-rich glasses mostly read high. It followed the changes among bulk Ge–Ga–Se glasses, but among like tellurides it did worse than assuming none. Other temperatures are unchecked, and many such glasses soften or crystallise below 600 K.", "at_300_k_w_per_m_k": 0.134, "along_x_y_and_z_at_300_k_w_per_m_k": [0.111, 0.144, 0.146], "by_temperature_w_per_m_k": {"100 K": 0.115, "150 K": 0.124, "200 K": 0.129, "250 K": 0.132, "300 K": 0.134, "400 K": 0.136, "500 K": 0.137, "600 K": 0.138}}, "dielectric_response": {"method": "Perturbation theory in r²SCAN+rVV10 by our DFT code, on one shifted k-point, with the ions' part from the harmonic modes at Γ. One soft mode can dominate that part in a cell.", "known_error": "These weren't checked against measurements, and defect levels in a quenched cell's gap can inflate them. In 99 chalcogenide cells the electronic constant was a median 6% above that of a method in VASP, and the static one 9%.", "electronic_dielectric_constant": 5.32, "static_dielectric_constant": 6.51, "mean_born_charges_e": {"Se": -0.59, "Si": 2.24}}, "run_times": ["r²SCAN+rVV10 relaxation, perturbation theory with a field and Allen–Feldman sums in our DFT code (100 atoms): 986 s on 16 vCPUs (AMD EPYC)."]}